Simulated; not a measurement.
{"material": "amorphous Si₆₆La₃₄ oxynitride with 26% N", "family": "silicate glasses and oxynitrides", "design": {"base": "Si", "second": "La", "second_percent": 34, "third": null, "third_percent": 0, "fourth": null, "fourth_percent": 0, "nitrogen": 26}, "nominal_atomic_percent": {"La": 12.98, "N": 16.07, "O": 45.75, "Si": 25.2}, "method": "One cell of this glass, which learned potentials quenched from the melt and DFT then relaxed. One cell's values scatter about the glass's. Springs kept the hot anions from pairing. So fast a quench leaves more disorder than a real glass has, and the composition may really crystallise or unmix. VASP then calculated the cells in r²SCAN+rVV10 at one k-point, without spin. A learned potential proposes how the ions follow a strain or a field, and directions in which it slides are pinned. That can leave one cell's modulus a fifth too high. The moduli are Voigt's averages, an upper bound. Neighbours are counted within 1.32 times the cation's usual distance to its three nearest anions, and their means are over the cations. The mean bond length averages each kind of bond's median. The formation energy is from the elements' crystals and molecules, with no correction. The electrons' responses are plain r²SCAN's. The spectrum is of independent electrons on a finer mesh, with the empty bands raised by HSE06's shift. Tauc's line is fitted where α is 30,000 to 200,000 per cm, and no gap is given where it ends well below the cells' lowest transitions. The index is at 633 nm, from ε∞ in a finite field, with that spectrum's dispersion.", "check_against_measurements": {"summary": "Against measurements on dense films and bulk glasses of oxides and oxynitrides, this method's mean error, and its root-mean-square error in a change, were: density 1% low and 5% (45 cases); Young's modulus 18% low and 21% (29 cases); index 1% high and 3% (34 cases); dielectric constant κ 3% low and 37% (76 cases); Tauc gap 13% low and 23% (31 cases, and 1 with no value). Over amorphous materials of all sorts, they were 1% high and 2% for 50 bond lengths, and 1% high and 13% for 53 coordination numbers. No formation energy or thermal conductivity was compared.", "properties": {"density": {"bar": "met", "least_change_taken_as_resolved": "12%"}, "Young's modulus": {"bar": "missed, with an error in a change of 21% (23% among films), against a bar of 11% and 64% for predicting no change", "least_change_taken_as_resolved": "26%"}, "refractive index": {"bar": "missed, with an error in a change of 4.1% among films, against a bar of 3.5% and 19% for predicting no change", "least_change_taken_as_resolved": "7%"}, "dielectric constant κ": {"bar": "missed, with an error in a change of 37% (45% among films), against a bar of 15% and 90% for predicting no change", "least_change_taken_as_resolved": "45%"}, "Tauc gap": {"bar": "missed, with an error in a change of 23%, against a bar of 9% and 39% for predicting no change", "least_change_taken_as_resolved": "26%"}, "mean bond length": {"bar": "missed, with an error in a change of 2.7% among films, against a bar of 2% and 22% for predicting no change", "least_change_taken_as_resolved": "4%"}, "mean coordination number": {"bar": "missed, with an error in a change of 13% (15% among films), against a bar of 10% and 69% for predicting no change", "least_change_taken_as_resolved": "17%"}}}, "atoms_in_the_cell": {"La": 13, "N": 15, "O": 45, "Si": 24}, "density_g_per_cm3": 4.007, "youngs_modulus_gpa": 78.025, "mean_coordination": 4.784, "mean_bond_length_angstrom": 2.042, "formation_energy_ev_per_atom": -2.756, "static_dielectric_constant": 11.191, "refractive_index": 1.815, "tauc_gap_ev": 4.707, "bulk_modulus_gpa": 71.489, "shear_modulus_gpa": 29.597, "electronic_dielectric_constant": 3.22, "hse06_gap_between_levels_at_gamma_ev": 4.283, "failures": [], "structure_from_the_learned_potential": {"cubic_cell_side_angstrom": 11.218, "positions_angstrom": {"La": [[1.571, 4.722, 7.179], [0.492, 2.608, 3.931], [8.686, 4.825, 5.592], [2.51, 9.936, 4.991], [0.428, 10.921, 9.139], [7.919, 0.306, 9.14], [10.492, 8.291, 6.792], [5.238, 4.11, 3.731], [4.844, 8.377, 10.273], [5.051, 0.445, 2.47], [1.436, 6.537, 10.676], [8.812, 0.049, 4.26], [8.778, 8.129, 10.155]], "N": [[6.717, 8.428, 8.789], [1.3, 5.563, 2.953], [10.011, 4.383, 3.44], [6.06, 3.792, 6.165], [8.588, 3.396, 1.082], [6.742, 0.943, 5.373], [5.708, 7.419, 6.096], [7.959, 5.91, 1.577], [6.377, 4.335, 11.04], [1.179, 9.662, 7.264], [3.917, 5.49, 6.789], [8.756, 5.483, 10.104], [6.477, 5.635, 8.26], [10.033, 7.09, 2.972], [8.181, 7.201, 6.511]], "O": [[6.45, 6.734, 10.868], [10.588, 5.382, 0.942], [3.366, 0.757, 0.57], [2.01, 4.527, 9.427], [11.066, 8.676, 10.749], [3.808, 5.901, 10.482], [2.693, 8.67, 9.418], [5.203, 10.696, 7.152], [6.02, 2.558, 1.827], [7.575, 3.691, 3.813], [8.357, 2.635, 6.758], [10.976, 9.505, 2.138], [7.163, 9.581, 5.4], [9.464, 1.867, 3.126], [5.769, 9.714, 0.818], [3.653, 3.065, 10.828], [10.343, 1.183, 5.708], [8.131, 8.559, 1.628], [7.122, 1.657, 10.712], [5.257, 5.731, 2.095], [3.246, 8.15, 6.82], [1.849, 1.418, 9.624], [1.141, 10.729, 0.436], [4.326, 0.755, 9.364], [10.007, 1.389, 8.368], [10.639, 3.602, 6.664], [1.07, 7.08, 8.212], [3.291, 6.886, 4.567], [1.273, 1.679, 2.042], [7.367, 10.961, 2.405], [4.793, 10.339, 4.57], [7.436, 7.347, 3.86], [6.222, 1.701, 7.878], [1.163, 8.169, 3.913], [10.129, 9.268, 4.615], [8.187, 10.27, 11.053], [3.771, 1.665, 6.834], [4.547, 3.851, 8.66], [0.809, 6.292, 5.582], [1.873, 8.15, 1.03], [9.596, 9.624, 8.495], [2.721, 10.721, 2.671], [2.373, 3.419, 5.352], [1.99, 0.909, 5.082], [4.21, 2.035, 4.132]], "Si": [[9.022, 4.979, 0.499], [5.933, 10.704, 5.644], [6.985, 2.868, 0.532], [3.142, 2.004, 5.353], [3.243, 1.569, 10.355], [8.376, 7.219, 2.527], [6.774, 2.284, 6.403], [2.035, 0.395, 1.52], [7.141, 7.922, 5.346], [10.882, 5.573, 2.613], [0.696, 9.197, 0.813], [4.78, 0.916, 7.835], [10.86, 8.504, 3.399], [5.244, 4.665, 7.415], [2.059, 8.4, 7.956], [9.956, 2.14, 6.938], [6.338, 5.673, 0.955], [8.829, 3.321, 2.79], [3.585, 4.401, 9.884], [6.761, 7.248, 7.607], [1.678, 6.571, 4.221], [7.334, 9.94, 1.172], [7.07, 5.389, 9.853], [4.072, 6.946, 6.049]]}}, "structure_relaxed_by_dft": {"cubic_cell_side_angstrom": 11.222, "positions_angstrom": {"La": [[1.604, 4.722, 7.21], [0.52, 2.613, 3.918], [8.732, 4.833, 5.574], [2.546, 9.885, 5.008], [0.476, 10.89, 9.158], [7.954, 0.302, 9.117], [10.505, 8.297, 6.781], [5.297, 4.048, 3.718], [4.845, 8.401, 10.199], [5.04, 0.418, 2.47], [1.456, 6.535, 10.744], [8.806, 0.114, 4.217], [8.785, 8.121, 10.172]], "N": [[6.754, 8.42, 8.787], [1.282, 5.64, 2.999], [10.025, 4.386, 3.418], [6.109, 3.801, 6.141], [8.578, 3.415, 1.058], [6.778, 0.94, 5.391], [5.724, 7.451, 6.093], [7.929, 5.912, 1.558], [6.362, 4.337, 11.024], [1.211, 9.612, 7.25], [3.935, 5.454, 6.633], [8.725, 5.505, 10.085], [6.417, 5.652, 8.251], [9.99, 7.107, 2.968], [8.199, 7.182, 6.495]], "O": [[6.413, 6.742, 10.866], [10.576, 5.421, 0.939], [3.381, 0.739, 0.564], [1.985, 4.506, 9.48], [11.029, 8.658, 10.808], [3.808, 5.905, 10.447], [2.594, 8.735, 9.535], [5.294, 10.687, 7.19], [6.021, 2.531, 1.798], [7.632, 3.606, 3.81], [8.397, 2.642, 6.747], [10.922, 9.567, 2.175], [7.195, 9.587, 5.385], [9.561, 1.851, 3.029], [5.763, 9.72, 0.76], [3.698, 3.053, 10.811], [10.373, 1.235, 5.647], [8.103, 8.57, 1.622], [7.136, 1.663, 10.672], [5.231, 5.698, 2.093], [3.378, 8.108, 7.072], [1.897, 1.394, 9.599], [1.142, 10.714, 0.451], [4.387, 0.742, 9.379], [10.056, 1.358, 8.327], [10.672, 3.629, 6.683], [1.092, 7.052, 8.286], [3.185, 7.132, 4.668], [1.312, 1.684, 2.032], [7.35, 10.983, 2.373], [4.814, 10.351, 4.6], [7.394, 7.329, 3.843], [6.248, 1.736, 7.881], [1.031, 8.227, 4.008], [9.978, 9.286, 4.621], [8.196, 10.277, 11.033], [3.791, 1.598, 6.833], [4.466, 3.868, 8.582], [0.765, 6.309, 5.646], [1.787, 8.126, 1.14], [9.64, 9.624, 8.506], [2.729, 10.697, 2.67], [2.339, 3.355, 5.412], [1.998, 0.848, 5.069], [4.202, 2.023, 4.14]], "Si": [[9.008, 4.996, 0.477], [5.977, 10.704, 5.659], [6.986, 2.865, 0.501], [3.135, 1.952, 5.367], [3.285, 1.551, 10.35], [8.337, 7.218, 2.507], [6.813, 2.294, 6.4], [2.052, 0.381, 1.519], [7.16, 7.925, 5.334], [10.878, 5.608, 2.62], [0.648, 9.202, 0.865], [4.83, 0.91, 7.845], [10.757, 8.545, 3.42], [5.238, 4.667, 7.355], [2.063, 8.385, 8.036], [9.995, 2.152, 6.918], [6.304, 5.668, 0.942], [8.878, 3.301, 2.752], [3.579, 4.391, 9.873], [6.773, 7.248, 7.593], [1.614, 6.65, 4.279], [7.325, 9.95, 1.142], [7.034, 5.404, 9.837], [4.087, 6.99, 6.079]]}}, "run_times": ["melt and quench on the learned potential PET-MAD-S 1.6 (with VASP's single points, to correct its pressure), 6 runs (97 to 102 atoms): 5,275 to 6,925 s each on 4 vCPUs (AMD EPYC).", "r²SCAN+rVV10 relaxation in VASP, 6 runs (97 to 102 atoms): 302 to 851 s each on 16 vCPUs (AMD EPYC, Intel Xeon).", "r²SCAN response to a field in VASP, 4 runs (97 to 102 atoms): 1,239 to 2,644 s each on 16 vCPUs (AMD EPYC, Intel Xeon).", "r²SCAN+rVV10 force constants in VASP, 4 runs (97 to 102 atoms): 606 to 1,259 s each on 16 vCPUs (AMD EPYC, Intel Xeon).", "r²SCAN+rVV10 elastic constants in VASP, 6 runs (97 to 102 atoms): 767 to 1,830 s each on 16 vCPUs (AMD EPYC, Intel Xeon).", "HSE06 levels in VASP, 4 runs (97 to 102 atoms): 203 to 300 s each on 16 vCPUs (AMD EPYC, Intel Xeon).", "r²SCAN optical spectrum in VASP, 4 runs (97 to 102 atoms): 960 to 1,346 s each on 16 vCPUs (AMD EPYC, Intel Xeon)."]}